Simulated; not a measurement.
{"formula": "Rb2HgSe2", "space_group": "Ibam", "property": "orbital make-up of the electronic states", "method": {"name": "r²SCAN+rVV10, with Löwdin's projections of the states", "program": "our DFT code", "known_error": "In our tests on 61 crystals, our DFT code and VASP agreed within 0.05 eV on a centre and 1 point on a share nine times in ten, but another choice of orbitals often changes a share by 10 to 60% of itself, and typically moves a centre by 0.1 eV, or by 0.3 for an early metal's d and 0.7 for a metal's p."}, "notes": ["Our DFT code projects the states on free atoms' orbitals, made orthogonal by Löwdin's method, and our own script averages over energy, so counts and shares are approximate.", "A shell's centre is the mean energy of the middle 80% of its filled states, over all its element's atoms, and its marks are the means around their 10% and 90% points. Its count includes its share of the bonds, so a formally empty shell has one too.", "Energies are from the valence-band top, and states are counted down to −17 eV. A shell may have gaps between its marks, so its centre is a mean and needn't be a level. Weight in a distant band can pull a mark far out, and the centre too.", "The shares of the highest filled and the lowest empty state are means over any states that are degenerate with them. Those within 0.3 eV can differ, since a flatter band nearby can outweigh that state.", "These states are calculated without spin–orbit coupling, which would split Hg 5d, Rb 4p and Se 4p.", "The remaining notes are on the crystal's structure and ground state.", "The gap in r²SCAN+rVV10 is typically 20 to 30% too narrow, by our tests."], "caution": "Some of these results are doubtful; see the notes after them.", "structure": {"cell": {"a": 7.201, "b": 13.849, "c": 6.979}, "sites": [["Rb", "8j", 0.1776, 0.3569, 0], ["Hg", "4a", 0, 0, 0.25], ["Se", "8j", 0.1995, 0.1083, 0]], "relaxed_in": "r²SCAN+rVV10", "starting_structure": "a calculated one from the Alexandria database"}, "values": {"filled_shells": {"Rb 4p": {"electrons_per_atom": 6.0, "centre_eV": -10.7, "lower_mark_eV": -10.9, "upper_mark_eV": -10.5}, "Hg 5d": {"electrons_per_atom": 10.0, "centre_eV": -6.18, "lower_mark_eV": -6.4, "upper_mark_eV": -5.4}, "Se 4p": {"electrons_per_atom": 5.2, "centre_eV": -1.14, "lower_mark_eV": -3.9, "upper_mark_eV": -0.3}}, "shares_within_0.3_eV_of_the_valence_band_top_percent": {"Se 4p": 91, "Hg 5d": 6, "the rest": 3}, "shares_within_0.3_eV_of_the_conduction_band_bottom_percent": {"Se 4p": 24, "the rest": 75}, "shares_of_the_highest_filled_state_percent": {"Se 4p": 92, "Hg 5d": 6, "the rest": 2}, "shares_of_the_lowest_empty_state_percent": {"Se 4p": 18, "the rest": 82}}, "ground_state": {"method": "r²SCAN+rVV10", "program": "our DFT code", "energy_above_hull_meV_per_atom": 8, "magnetic_order": "none"}, "notes_on_the_results": {"notes": ["The highest energy at which Rb 4p holds most of the states is −10.41 eV, and the next band begins 3.70 eV above that.", "The rest of the states lies in shells that aren't named, such as most elements' outer s, or in no orbital, as between the atoms. At the conduction-band bottom it is so large that the named shells are a poor description. Most metals' empty p shells aren't projected on, so their neighbours' counts and shares take in part of that weight.", "The remaining notes are on the crystal's structure and ground state.", "The crystal lies 8 meV per atom above another structure of this formula, one built by analogy with a form of Cs₂HgSe₂, in space group Pbam."]}, "run_times": {"this_property": ["Our DFT code, r²SCAN+rVV10 single point with density of states (10 atoms, 4×4×4 k-mesh, 9×9×9 k-mesh for the density of states): 28 s on 16 vCPUs (Intel Xeon)."]}}